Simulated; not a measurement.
{"formula": "ZrPtIn", "space_group": "P-62c", "property": "Bader charges", "method": {"name": "r²SCAN, with Bader's analysis of the density", "program": "our DFT code", "known_error": "In our tests on over 100 crystals, our DFT code's and VASP's mean charges of an element differed by 0.01 e in the median, and by about 0.3 e at most, in perchlorates, where our DFT code's match a calculation with all the electrons."}, "notes": ["Sites are numbered by element in the order of the structure's list, and are given only where an element's atoms differ by 0.05 e or more.", "A Bader charge is not an oxidation state: in a salt it's usually smaller, and in an alloy it also counts how the atoms share the space.", "Our own script averages the atoms' charges, and gives any maximum of the density on a bond between two like atoms of a non-metal or metalloid to those atoms.", "Electrons between the atoms, as in an electride, count as an atom's unless the density has a maximum there.", "The values leave out spin–orbit coupling."], "caution": "The crystal's structure or ground state is in some doubt; see the notes after the results.", "values": {"mean_charges_e": {"Zr": 1.7, "Pt": -1.86, "In": 0.16}, "charges_of_unlike_sites_e": {"Pt1": -1.64, "Pt2": -1.97}, "mean_basin_volumes_Å3": {"Zr": 14.5, "Pt": 25.1, "In": 18.9}}, "structure": {"cell": {"a": 7.458, "c": 7.29}, "sites": [["Zr", "6h", 0.019, 0.4088, 0.25], ["Pt", "2b", 0, 0, 0.25], ["Pt", "4f", "1/3", "2/3", 0.5364], ["In", "6g", 0.7309, 0, 0]], "relaxed_in": "r²SCAN", "starting_structure": "a calculated one from the Open Quantum Materials Database"}, "ground_state": {"method": "r²SCAN", "program": "our DFT code", "energy_above_hull_meV_per_atom": 0, "magnetic_order": "none"}, "notes_on_the_results": {"notes": ["The remaining notes are on the crystal's structure and ground state.", "Learned potentials relaxed some other structures of this formula and put them higher, and DFT didn't calculate them, so one may still be lower.", "Spin–orbit coupling takes the ground state's density of states at the Fermi level from 0.35 to 0.26 per eV per atom."]}, "run_times": {"this_property": ["Our DFT code, r²SCAN single point with Bader charges (18 atoms, 7×7×7 k-mesh): 30 s on 16 vCPUs (AMD EPYC)."]}}